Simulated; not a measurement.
{"formula": "C9H3Co2FO6", "space_group": "C2/c", "property": "electric field gradients and quadrupole couplings", "method": {"name": "r²SCAN+rVV10", "program": "dft", "known_error": "In our tests on 74 crystals, none a known magnet or with a U, 83 quadrupole couplings lay typically 10% from the measured ones, but small ones can be far off, and in four salts with nearly degenerate d orbitals Fe's Mössbauer splittings were mostly 1.6 to 3 times too large."}, "notes": ["The gradients are for atoms at rest. Vzz is the tensor's principal value of largest size. A coupling is the size of eQVzz/h, for the isotope's tabulated quadrupole moment Q (Stone, IAEA, INDC(NDS)-0833, 2021). A site's number counts its element's sites in the structure's order.", "The gradients are those of the magnetic state, whose order, uneven filling of the orbitals or slight distortion can give a site a gradient or an asymmetry that the structure's symmetry forbids. Where it makes a site's atoms differ, the largest is given. An NQR line leaves out the hyperfine field of that order, which would split it.", "Our tests had no ²H. Where water or a CH₃, NH₃ or NH₄ group turns, a measured coupling is an average, and can be far smaller.", "The remaining notes are on the crystal's structure and ground state.", "Without a U, the gap in r²SCAN+rVV10 of a compound with moments on an open d shell can be several times too narrow.", "r²SCAN+rVV10 can choose the wrong magnetic order, or give one to a crystal that really has none."], "caution": "Some of these results are doubtful; see the notes after them.", "structure": {"cell": {"a": 10.492, "b": 18.817, "c": 5.024, "beta": 114.93}, "sites": [["Co", "8f", 0.1499, 0.0529, 0.1216], ["H", "4e", 0, 0.5384, 0.25], ["H", "8f", 0.1587, 0.2641, 0.1926], ["C", "4e", 0, 0.596, 0.25], ["C", "4e", 0, 0.7432, 0.25], ["C", "4e", 0, 0.8225, 0.25], ["C", "8f", 0.09, 0.2935, 1], ["C", "8f", 0.0937, 0.3673, 0.9946], ["C", "8f", 0.1968, 0.4098, 0.2409], ["O", "8f", 0.0717, 0.1471, 0.9903], ["O", "8f", 0.222, 0.3958, 0.4999], ["O", "8f", 0.2463, 0.0386, 0.8391], ["F", "4e", 0, 0.0109, 0.25]], "relaxed_in": "r²SCAN+rVV10", "starting_structure": "a measured one from the Crystallography Open Database"}, "values": {"sites": {"Co": {"Vzz_1e21_V_per_m2": 10.4, "asymmetry": 0.41, "Vzz_axis": "at 70° to its shortest bond (to O)", "isotope": "59Co", "quadrupole_coupling_size_MHz": 106, "highest_NQR_line_MHz": 22.3}, "H1": {"Vzz_1e21_V_per_m2": 2.86, "asymmetry": 0.06, "isotope": "2H", "quadrupole_coupling_size_MHz": 0.197, "highest_NQR_line_MHz": 0.151}, "H2": {"Vzz_1e21_V_per_m2": 2.84, "asymmetry": 0.03, "isotope": "2H", "quadrupole_coupling_size_MHz": 0.196, "highest_NQR_line_MHz": 0.149}, "C1": {"Vzz_1e21_V_per_m2": 3.31, "asymmetry": 0.07}, "C2": {"Vzz_1e21_V_per_m2": 2.31, "asymmetry": 0.47}, "C3": {"Vzz_1e21_V_per_m2": 3.65, "asymmetry": 0.49}, "C4": {"Vzz_1e21_V_per_m2": 3.64, "asymmetry": 0.08}, "C5": {"Vzz_1e21_V_per_m2": 2.13, "asymmetry": 0.6}, "C6": {"Vzz_1e21_V_per_m2": 3.57, "asymmetry": 0.62}, "O1": {"Vzz_1e21_V_per_m2": -12.3, "asymmetry": 0.72, "isotope": "17O", "quadrupole_coupling_size_MHz": 7.6, "highest_NQR_line_MHz": 2.1}, "O2": {"Vzz_1e21_V_per_m2": -12.3, "asymmetry": 0.52, "isotope": "17O", "quadrupole_coupling_size_MHz": 7.6, "highest_NQR_line_MHz": 2.18}, "O3": {"Vzz_1e21_V_per_m2": 11.2, "asymmetry": 1.0, "isotope": "17O", "quadrupole_coupling_size_MHz": 6.92, "highest_NQR_line_MHz": 1.83}, "F": {"Vzz_1e21_V_per_m2": 3.03, "asymmetry": 0.39}}}, "ground_state": {"method": "r²SCAN+rVV10", "program": "dft", "energy_above_hull_meV_per_atom": 171, "magnetic_order": "antiferromagnetic"}, "notes_on_the_results": {"notes": ["By Löwdin's projections, Co's d orbitals hold 7.24 electrons, and dxy + dx²−y² − (dxz + dyz)/2 − dz² is +0.29, with z along the axis of Vzz. These counts move charge from anions to cations, so they compare only between sites with like neighbours, and to about 0.03 electron. A positive imbalance makes Vzz more positive, but uneven p orbitals, which aren't counted, often outweigh it.", "Where the asymmetry is near 1, Vzz's sign and axis say little."]}, "run_times": {"this_property": ["r²SCAN+rVV10 single point with electric field gradients (42 atoms, 96 k-points, spin-polarised): 3.9 min on 16 vCPUs (AMD EPYC).", "r²SCAN+rVV10 single point (42 atoms, 96 k-points, spin-polarised): 3.8 min on 16 vCPUs (AMD EPYC).", "Together these used 2.0 vCPU-hours."]}}